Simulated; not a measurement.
{"formula": "GaN", "space_group": "P4_2/mnm", "property": "band gap under pressure", "method": {"name": "r²SCAN, from cells of slightly less and more volume with the shape and atoms relaxed, at 0 K", "program": "dft", "known_error": "In our tests of r²SCAN on nine mostly stiff crystals without moments, the gap's dE/d ln V was on average 1.0 eV from the measured one and its dE/dP 7 meV per GPa, though a soft crystal's error per GPa can be many times that."}, "notes": ["The remaining notes are on the crystal's structure and ground state.", "The gap in r²SCAN is typically 20 to 30% too narrow, by our tests."], "structure": {"cell": {"a": 5.468, "c": 3.182}, "sites": [["Ga", "4f", 0.1792, 0.1792, 0], ["N", "4g", 0.1828, 0.8172, 0]], "relaxed_in": "r²SCAN", "starting_structure": "a calculated one from the Alexandria database"}, "values": {"gap_slope_with_pressure_meV_per_GPa": 33.9, "gap_slope_with_log_volume_eV": -6.2, "least_direct_gap_slope_with_log_volume_eV": -6.15, "hydrostatic_bulk_modulus_GPa": 183}, "measured": ["Measured on GaN (hexagonal): bulk modulus 210 GPa (derived from measured elastic constants, Brillouin scattering).", "Measured on GaN (wurtzite, P63mc): bulk modulus 210 GPa (Brillouin scattering).", "Measured on GaN (wurtzite, P63mc): bulk modulus 195 GPa.", "Measured on GaN (wurtzite, P63mc): pressure slope of the gap 42 meV/GPa (linear term of quadratic fit).", "Measured on GaN (wurtzite, P63mc): pressure slope of the gap 40 meV/GPa (direct gap).", "Measured on GaN (wurtzite, P63mc): pressure slope of the gap 44 meV/GPa."], "ground_state": {"method": "r²SCAN", "program": "dft", "energy_above_hull_meV_per_atom": 56, "band_gap_eV": 2.34, "magnetic_order": "none"}, "notes_on_the_results": {"notes": ["With 2% less and more volume (steps of 0.02 in ln V), and the shape and atoms relaxed, the pressure changes by +3.81 and −3.50 GPa, which is a bulk modulus of 183 GPa. Each 1% of volume changes a by 0.38% and c by 0.23%.", "The r²SCAN gap changes by +124 meV when squeezed and by −124 meV when stretched, so dE/d ln V is −6.20 eV and dE/dP is 33.9 meV per GPa.", "The least direct gap changes by +123 meV when squeezed and by −123 meV when stretched, so its dE/d ln V is −6.15 eV and its dE/dP is 33.6 meV per GPa.", "The remaining notes are on the crystal's structure and ground state.", "The crystal lies 56 meV per atom above another structure of this formula, one from the Materials Project in space group P6_3mc."]}, "run_times": {"this_property": ["r²SCAN relaxation in a fixed cell, 5 runs (8 atoms, 384 k-points): from 9 s (1 step) to 15 s (4 steps) on 4 vCPUs (AMD EPYC), summing to 60 s.", "r²SCAN single point with band energies, 3 runs (8 atoms): from 5 s (90 k-points, bands at 34 k-points) to 6 s (80 k-points, bands at 45 k-points) on 4 vCPUs (AMD EPYC), summing to 17 s.", "Together these used 5.1 vCPU-minutes."]}}